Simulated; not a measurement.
{"formula": "CaMnNb2N4", "space_group": "Cmcm", "property": "magnetic ground state among collinear orders", "method": {"name": "r²SCAN", "program": "dft", "known_error": "On metals of V to Ni other than oxides and halides in our tests, it told rightly whether a magnet has a net moment or is an antiferromagnet in 82 of 96, made strong magnets' net moments 14% too large on average, and gave moments to 13 of 22 that have no magnetic order. Its competing phases and elements may have used any of our builds. Put on one zero, their energies agreed within 0.13 meV per atom in nine of ten, but about one magnetic run in fifty ended in another state."}, "notes": ["The moments are spins alone, and a site's is that within a sphere whose radius is about 0.4 of its atom's shortest bond.", "Plain r²SCAN's moments in the antiferromagnetic metals that we tested were about right where the measured ones are large, but 1 to 2 μB too high where those are about 2 μB or less. Plain r²SCAN also gives moments, small or large, to many metals that have no magnetic order."], "caution": "Some of these results are doubtful; see the notes after them.", "structure": {"cell": {"a": 3.135, "b": 10.744, "c": 10.925}, "sites": [["Ca", "4c", 0, 0.1019, 0.25], ["Mn", "4c", 0, 0.8341, 0.25], ["Nb", "8f", 0, 0.3696, 0.0458], ["N", "4a", 0, 0, 0], ["N", "4c", 0, 0.4377, 0.25], ["N", "8f", 0, 0.2722, 0.6109]], "relaxed_in": "r²SCAN", "starting_structure": "a calculated one from the Alexandria database"}, "values": {"magnetic_order": "antiferromagnetic", "kind_of_order_is_decided_in_this_method": true, "net_moment_μB_per_formula_unit": 0.0, "site_moments_μB": {"Mn": [2.53, -2.53], "Nb": [0.07, -0.07]}, "list_of_orders": [{"order": "the ground state's order (spins opposed in all of the Mn–Mn pairs at 3.13 Å, half at 5.61 Å and none at 6.47 Å)", "energy_meV_per_magnetic_atom": -65}, {"order": "spins opposed in all of the Mn–Mn pairs at 3.13 Å, half at 5.61 Å and all at 6.47 Å", "energy_meV_per_magnetic_atom": -61}, {"order": "spins opposed in all of the Mn–Mn pairs at 3.13 Å, half at 5.61 Å and half at 6.47 Å", "energy_meV_per_magnetic_atom": -22}, {"order": "parallel spins", "energy_meV_per_magnetic_atom": 0}]}, "ground_state": {"method": "r²SCAN", "program": "dft", "energy_above_hull_meV_per_atom": 59}, "notes_on_the_results": {"notes": ["By their coarse meshes of k-points, the list's energies can be several meV off.", "Spins are opposed in all of the Mn–Mn pairs at 3.14 Å. The spins form (110) layers 1.0 to 2.0 Å apart, two up and two down.", "This is the lowest state found from 18 collinear starts. The list's distances and energies, per Mn, are from rougher runs with fewer k-points, on the structure relaxed from parallel spins. With the two compared states relaxed and with the full k-points, this state lies 104 meV per Mn below parallel spins. The list leaves out further states, from +3.8 up.", "By our own fit to the orders' energies, the couplings compete. So a non-collinear order, which this search leaves out, may be lower on the undistorted crystal, although this order's distortion can make up for that.", "In its magnetic order, a distortion strains the crystal by up to 0.3% and shifts atoms by up to 0.06 Å, which is averaged out in the structure that is given.", "The ground state's bands, in r²SCAN, touch or overlap only slightly, and that functional can close a real gap."]}}